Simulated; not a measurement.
{"formula": "Al2O3", "space_group": "C2/m", "property": "Seebeck coefficient against doping and temperature", "of": {"carriers": "holes"}, "method": {"name": "Boltzmann equation at a constant relaxation time, on HSE06's bands with spin–orbit coupling, as our own script fitted them to its levels and r²SCAN's", "program": "The DFT code and BoltzTraP2 26.3.1", "known_error": "In our only tests with gaps over 1 eV in r²SCAN, on three oxides and TiCoSb, whose gaps reach 2.2 eV, it fell short of all 14 measured coefficients, typically by a third."}, "notes": ["BoltzTraP2 interpolated the bands from 243 k-points that symmetry leaves distinct, and misses further points near the edges by about 1 meV.", "Each mass is that of one parabolic band with as many holes and the same conductivity or Seebeck coefficient.", "While one sign of carrier conducts, the coefficient depends on how the relaxation time changes with energy, and not on its length. The second set of values has scattering in proportion to the density of states, which in doped crystals missed measurements by more, nearly always falling short, and sometimes had the wrong sign.", "The highest power factor is sought among the dopings of 10¹⁷ to 10²¹ per cm³ that give the coefficient the carriers' own sign, and leave the Fermi level within 0.5 eV of the gap.", "Doping only moves the Fermi level in the static crystal's bands, which is crude at 10²¹ per cm³. Phonon drag and polarons are left out, and whether the crystal can be so doped or so heated isn't calculated.", "The remaining notes are on the crystal's structure and ground state.", "A crystal with this formula and space group has been made, but this one began from another, predicted structure, and needn't have the same arrangement of atoms.", "The gap in r²SCAN is typically 20 to 30% too narrow, by our tests."], "caution": "Some of these results are doubtful; see the notes after them.", "values": {"net_doping_per_cm3": [1e+18, 1e+19, 1e+20, 1e+21], "seebeck_coefficient_microvolt_per_K": {"300 K": [652, 454, 258, 83], "600 K": [725, 526, 329, 140], "900 K": [768, 570, 372, 179]}, "seebeck_coefficient_with_scattering_by_density_of_states_microvolt_per_K": {"300 K": [613, 416, 224, 62], "600 K": [689, 490, 293, 103], "900 K": [727, 529, 331, 135]}, "seebeck_coefficient_by_axis_microvolt_per_K": {"best conducting": {"300 K": [646, 448, 253, 78], "600 K": [716, 518, 320, 130], "900 K": [757, 558, 360, 166]}, "second": {"300 K": [664, 466, 270, 91], "600 K": [737, 539, 341, 150], "900 K": [780, 581, 383, 190]}, "third": {"300 K": [650, 452, 257, 110], "600 K": [768, 570, 375, 202], "900 K": [850, 652, 455, 268]}}, "conductivity_over_relaxation_time_1e18_per_ohm_m_s": {"300 K": [0.014, 0.14, 1.4, 12], "600 K": [0.012, 0.12, 1.2, 11], "900 K": [0.01, 0.1, 0.99, 8.9]}, "conductivity_over_relaxation_time_by_axis_1e18_per_ohm_m_s": {"best conducting": {"300 K": [0.028, 0.28, 2.8, 24], "600 K": [0.024, 0.23, 2.3, 20], "900 K": [0.018, 0.18, 1.8, 16]}, "second": {"300 K": [0.013, 0.13, 1.3, 13], "600 K": [0.012, 0.12, 1.2, 12], "900 K": [0.01, 0.1, 1.0, 9.7]}, "third": {"300 K": [0.00098, 0.0098, 0.096, 0.88], "600 K": [0.00098, 0.0098, 0.098, 1.0], "900 K": [0.0011, 0.011, 0.11, 1.1]}}, "fermi_level_below_the_valence_band_top_eV": {"300 K": [-0.14, -0.08, -0.01, 0.09], "600 K": [-0.32, -0.2, -0.08, 0.07], "900 K": [-0.53, -0.36, -0.17, 0.03]}, "conductivity_mass_in_electron_masses": {"300 K": [2.0, 2.0, 2.0, 2.3], "600 K": [2.3, 2.3, 2.3, 2.6], "900 K": [2.8, 2.8, 2.9, 3.2]}, "seebeck_mass_in_electron_masses": {"300 K": [3.4, 3.4, 3.4, 2.9], "600 K": [3.0, 3.0, 3.0, 2.8], "900 K": [2.8, 2.8, 2.8, 2.7]}, "highest_power_factor_over_relaxation_time_1e10_W_per_m_K2_s": {"300 K": 12, "600 K": 22, "900 K": 28}, "doping_at_that_power_factor_per_cm3": {"300 K": 3e+20, "600 K": 7e+20, "900 K": 1e+21}, "seebeck_coefficient_at_that_power_factor_microvolt_per_K": {"300 K": 162, "600 K": 172, "900 K": 182}, "gap_of_these_bands_eV": 6.57}, "structure": {"cell": {"a": 9.738, "b": 3.261, "c": 7.147, "beta": 104.64}, "sites": [["Al", "4i", 0.115, 0, 0.4313], ["Al", "4i", 0.238, 0, 0.8433], ["O", "4i", 0.0734, 0, 0.6664], ["O", "4i", 0.1923, 0, 0.0869], ["O", "4i", 0.3242, 0, 0.6234]], "relaxed_in": "r²SCAN", "starting_structure": "a calculated one from the Alexandria database"}, "ground_state": {"method": "r²SCAN", "program": "dft", "energy_above_hull_meV_per_atom": 88, "magnetic_order": "none"}, "notes_on_the_results": {"notes": ["The bands are r²SCAN's, corrected by a fit to HSE06's own levels at 67 k-points. Near the edges the fit misses a point that is left out of it by about 2 meV, on average.", "The bands have a gap of 6.57 eV, against a gap of 5.52 eV in r²SCAN with spin–orbit coupling.", "Within 0.3 eV of their top, the valence bands have maxima at Γ (one valley).", "The values without an axis are for grains of all orientations side by side. In so low a symmetry the axes are the conductivity's principal ones, which are found anew at each doping and temperature. It can conduct under 5% as well along the third as it does at best, so the coefficient there is of little use.", "The remaining notes are on the crystal's structure and ground state.", "The crystal lies 88 meV per atom above another structure of this formula, a measured one (COD 2300448) in space group R-3c."]}, "run_times": {"this_property": ["r²SCAN+SOC single point with band energies, 4 runs (10 atoms, 108 k-points): from 7 s (bands at 26 k-points) to 11 s (bands at 137 k-points) on 16 vCPUs (AMD EPYC), summing to 36 s.", "Gaussian-process model of a hybrid's correction to the bands, 3 runs: 1 to 2 s each on 4 vCPUs (AMD EPYC), summing to 5 s.", "HSE06+SOC single point with band energies, 2 runs (10 atoms, 48 k-points, light settings): 31 s (bands at 20 k-points) and 41 s (bands at 28 k-points) on 16 vCPUs (AMD EPYC).", "BoltzTraP2, band interpolation and Boltzmann transport (10 atoms, 7 bands, 243 irreducible k-points): 7 s on 4 vCPUs (AMD EPYC).", "BoltzTraP2, band interpolation and search for valleys (10 atoms, 7 bands, 243 irreducible k-points): 4 s on 4 vCPUs (AMD EPYC).", "Together these used 30 vCPU-minutes."]}}